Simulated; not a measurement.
{"formula": "Ti4Ru5In", "space_group": "P4/mmm", "property": "Mössbauer parameters", "of": {"nucleus": "99Ru"}, "method": {"name": "r²SCAN", "program": "dft", "known_error": "In our tests its isomer shifts missed 11 measured ones by 0.06 mm/s on average, of a range of 1.9."}, "notes": ["The parameters are for atoms at rest. Velocities are for the γ ray of 89.4 keV. The coupling is eQVzz, for the excited level's tabulated quadrupole moment Q of +231 mb (Stone, IAEA, INDC(NDS)-0833, 2021). A site's number counts its element's sites in the structure's order.", "The isomer shift is against Ru metal, from the density at the nucleus by a straight line that is fitted to the measured shifts of 11 sites. Four of those are complex ions, which we calculated in salts of our own choice. We haven't compared this nucleus's calculated couplings with measured ones.", "Spin–orbit coupling is left out, which can move the gradients at and beside In. In our tests it moved some heavy elements' by next to nothing, and Bi's in Bi₂Se₃ by over half."], "caution": "Some of these results are doubtful; see the notes after them.", "values": {"sites": {"Ru1": {"isomer_shift_mm_per_s": 0.0, "quadrupole_coupling_mm_per_s": -0.17, "Vzz_1e21_V_per_m2": -2.17, "asymmetry": 0, "Vzz_axis": "along c"}, "Ru2": {"isomer_shift_mm_per_s": 0.01, "quadrupole_coupling_mm_per_s": -0.08, "Vzz_1e21_V_per_m2": -0.99, "asymmetry": 0, "Vzz_axis": "along c"}, "Ru3": {"isomer_shift_mm_per_s": -0.29, "quadrupole_coupling_mm_per_s": -0.03}}, "mean_isomer_shift_mm_per_s": -0.11}, "structure": {"cell": {"a": 3.084, "c": 15.596}, "sites": [["Ti", "2g", 0, 0, 0.0992], ["Ti", "2g", 0, 0, 0.2974], ["Ru", "1c", 0.5, 0.5, 0], ["Ru", "2h", 0.5, 0.5, 0.194], ["Ru", "2h", 0.5, 0.5, 0.386], ["In", "1b", 0, 0, 0.5]], "relaxed_in": "r²SCAN", "starting_structure": "a calculated one from the Alexandria database"}, "ground_state": {"method": "r²SCAN", "program": "dft", "energy_above_hull_meV_per_atom": 0, "magnetic_order": "none"}, "notes_on_the_results": {"notes": ["At Ru3, a coarser mesh of k-points changes the quadrupole coupling by 0.01 mm/s.", "So its gradient, in 10²¹ V/m², isn't given as a value: Vzz = −0.40 along c and η = 0.", "By Löwdin's projections, Ru1's d orbitals hold 7.43 electrons, and dxy + dx²−y² − (dxz + dyz)/2 − dz² is 0.00, with z along the axis of Vzz; Ru2's d orbitals hold 7.42 electrons, and dxy + dx²−y² − (dxz + dyz)/2 − dz² is +0.02, with z along the axis of Vzz; Ru3's d orbitals hold 7.52 electrons, and dxy + dx²−y² − (dxz + dyz)/2 − dz² is −0.04, with z along the axis of Vzz. These counts move charge from anions to cations, so they compare only between sites with like neighbours, and to about 0.03 electron. A positive imbalance makes Vzz more positive, but uneven p orbitals, which aren't counted, often outweigh it."]}, "run_times": {"this_property": ["r²SCAN single point with electric field gradients, 2 runs (10 atoms): 13 s (1,350 k-points) and 21 s (2,704 k-points) on 16 vCPUs (AMD EPYC).", "r²SCAN single point (10 atoms, 576 k-points): 25 s on 4 vCPUs (AMD EPYC).", "Together these used 11 vCPU-minutes."]}}